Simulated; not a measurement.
{"formula": "BaCu2Si", "space_group": "Cmcm", "property": "optical response and colour of a metal", "method": {"name": "r²SCAN", "program": "dft", "known_error": "In our tests on 21 metals, its reflectance near 633 nm missed the measured one by 4 percentage points in the median, but by 19 to 28 in copper, TiN and AuAl₂, and in an earlier test by 38 in VN."}, "notes": ["The spectrum is that of independent particles, without local fields or spin–orbit coupling. The free electrons' damping isn't calculated, but taken as 0.1 eV. The transitions between bands are smeared by 0.1 eV, and their lifetimes, which would smooth peaks and dips, are left out.", "A reflectance is a flat surface's at normal incidence, and the colour is that of its mirror reflection in daylight. They and ε are means over polarisations. The film is free-standing and has that mean ε, and the sunlight is AM1.5G. The sphere is far smaller than the wavelength, and a value for a range is a mean over photon energy. The dip is the lowest clear local minimum from 390 to 750 nm, and its place is only rough.", "r²SCAN puts the filled d bands of Cu too high, so any transitions from them begin too low, in a true metal by some tenths of an eV.", "The lowest plasmon is taken as the first energy at which ε₁ rises through zero with an ε₂ under 2, or under 5 if that zero is sharp. The strongest peak of energy loss can lie far higher. Over 8 eV ε₁ often grazes zero, so the plasmon can be many eV wide, and another zero could have counted. Its energy hasn't been tested against measurement."], "structure": {"cell": {"a": 4.024, "b": 12.131, "c": 6.907}, "sites": [["Ba", "4c", 0, 0.0409, 0.25], ["Cu", "8f", 0, 0.3022, 0.0692], ["Si", "4c", 0, 0.7657, 0.25]], "relaxed_in": "r²SCAN", "starting_structure": "a calculated one from the Alexandria database"}, "values": {"unscreened_plasma_energy_of_free_electrons_eV": 4.07, "least_unscreened_plasma_energy_over_polarisations_eV": 2.28, "polarisation_of_plasmon_and_onset": "along c", "lowest_plasmon_eV": 10.58, "interband_onset_eV": null, "reflectance_percent": {"450 nm": 40, "550 nm": 43, "633 nm": 45, "650 nm": 45}, "permittivity_at_633_nm": {"ε1": 0.74, "ε2": 9.9}, "dip_in_reflectance": {"wavelength_nm": 420, "reflectance_percent": 37}, "interband_ε2": {"0.5 eV": 51, "0.75 eV": 31, "1 eV": 17, "1.25 eV": 12, "1.5 eV": 9.9, "2 eV": 9.6, "3 eV": 9.2, "5 eV": 5.8}, "colour_CIELAB": {"L*": 72, "a*": 1, "b*": 4, "C*": 4}, "sunlight_absorbed_by_an_opaque_piece_percent": 48, "daylight_through_a_10_nm_film_percent": 42, "width_of_hyperbolic_range_eV": 0.0, "absorption_of_a_small_sphere_in_water_um2_per_um3": {"400 to 700 nm": 22, "700 to 1350 nm": 8.5}, "mean_interband_ε2_from_800_to_2500_nm": 22}, "ground_state": {"method": "r²SCAN", "program": "dft", "energy_above_hull_meV_per_atom": 51, "magnetic_order": "none"}, "notes_on_the_results": {"notes": ["The free electrons' plasma energy is 4.07 eV (4.7 along a, 2.3 along b and 4.7 along c). The plasmon is given for light polarised along c, where the crystal conducts best. That polarisation's ε₁ first rises through zero at 2.25 eV, but with an ε₂ of 8.8 that is too damped to count as a plasmon. The lowest zero that is sharp, or has little loss, is the plasmon at 10.58 eV.", "For light polarised along c, the ε₂ of the transitions between bands is already over 1 at 0.3 eV, the lowest energy that is looked at, so no onset is given. A clear window, in which it stays under 1 just above the plasmon, is looked for only where the plasmon lies under 5 eV.", "At 633 nm, by axis, ε is −3.9 + 12i along a, 8.7 + 8.5i along b and −2.6 + 9.1i along c. Depending on the polarisation, it reflects 53% along a, 34% along b and 48% along c, a contrast of 19 points.", "The absorption of a small sphere of it in water has no strong, clear peak between 0.5 and 5 eV, but rises to 78 μm² per μm³ by 5 eV. The sphere's plasmon needs ε₁ near −3.5 and a small ε₂.", "From 0.68 eV to 2.78 eV, ε₁ is negative for one polarisation and positive for another, and that is the widest of several such stretches. But to count as hyperbolic it has to be larger in size than ε₂ in both, and no such range is 0.05 eV wide. Within that stretch it comes nearest at 1.50 eV, where ε is −8.8 + 14i along a, 5.6 + 7.2i along b and −7.9 + 10i along c.", "The remaining notes are on the crystal's structure and ground state.", "The crystal lies 51 meV per atom above another structure of this formula, one from Alexandria in space group P6_3/mmc."]}, "run_times": {"this_property": ["r²SCAN single point with independent-particle optics (8 atoms, 384 k-points, 113 bands, k·p interpolation between the k-points): 2.5 min on 4 vCPUs (Intel Xeon)."]}}